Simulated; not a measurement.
{"formula": "Rb3SbS3", "space_group": "P2_13", "property": "electronic permittivity and Born charges", "method": {"name": "HSE06 perturbation theory, with the ions held, on the structure from r²SCAN+rVV10", "program": "dft", "known_error": "In our tests of HSE06 on 19 crystals without moments, the electronic permittivity was typically 2% from the measured one, and at worst 35% too low."}, "notes": ["The indices and the reflectance, at normal incidence, hold well below the gap and above the vibrations, and the polarisability is by Clausius and Mossotti's relation.", "Tensors have x along a and y in the plane of a and b, and a Born tensor is that of the atom at its site's listed position, with a row for each direction of the field. An element's sites are numbered in the structure's order.", "The structure's stability wasn't tested in HSE06.", "The values leave out spin–orbit coupling.", "The remaining notes are on the crystal's structure and ground state.", "The gap in r²SCAN+rVV10 is typically 20 to 30% too narrow, by our tests."], "values": {"electronic_permittivity": 3.48, "refractive_index": 1.87, "principal_refractive_indices": [1.866, 1.866, 1.866], "birefringence": 0.0, "reflectance_below_the_gap": 0.091, "electronic_polarisability_Å3_per_formula_unit": 25.2, "electronic_permittivity_tensor": [[3.48, 0, 0], [0, 3.48, 0], [0, 0, 3.48]], "born_charges_e": [{"site": "Rb1", "mean": 1.11, "tensor": [[1.11, 0.2, 0.07], [0.07, 1.11, 0.2], [0.2, 0.07, 1.11]]}, {"site": "Rb2", "mean": 1.1, "tensor": [[1.1, -0.18, -0.17], [-0.17, 1.1, -0.18], [-0.18, -0.17, 1.1]]}, {"site": "Rb3", "mean": 1.38, "tensor": [[1.38, 0.09, -0.05], [-0.05, 1.38, 0.09], [0.09, -0.05, 1.38]]}, {"site": "Sb", "mean": 1.7, "tensor": [[1.7, -0.44, -0.4], [-0.4, 1.7, -0.44], [-0.44, -0.4, 1.7]]}, {"site": "S", "mean": -1.77, "tensor": [[-2.56, -0.08, 0.25], [0.14, -1.28, -0.04], [0.63, 0.01, -1.45]]}]}, "structure": {"cell": {"a": 9.769}, "sites": [["Rb", "4a", 0.0601, 0.0601, 0.0601], ["Rb", "4a", 0.5656, 0.5656, 0.5656], ["Rb", "4a", 0.8216, 0.8216, 0.8216], ["Sb", "4a", 0.2789, 0.2789, 0.2789], ["S", "12b", 0.0406, 0.2553, 0.3483]], "relaxed_in": "r²SCAN+rVV10", "starting_structure": "a calculated one from the Materials Project"}, "ground_state": {"method": "r²SCAN+rVV10", "program": "dft", "energy_above_hull_meV_per_atom": 0, "magnetic_order": "none"}, "run_times": {"this_property": ["HSE06 single point (28 atoms, 4 k-points): 15 s on 16 vCPUs (AMD EPYC).", "HSE06 DFPT permittivity and Born charges with their ground state (28 atoms, 4 k-points, further k-points of its own for the field's response): 60 s on 32 vCPUs (AMD EPYC).", "Together these used 36 vCPU-minutes."]}}